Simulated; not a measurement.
{"formula": "CaSnP4O12", "space_group": "C2/c", "property": "vacancy", "of": {"defect": "Ca vacancy", "charge": 0}, "method": {"name": "r²SCAN supercell, relaxed in a fixed cell", "program": "dft", "known_error": "In 25 pure metals the vacancy's energy was 0.3 eV from the measured one on average and up to 1.1 eV off, and five vacancies other than O's in compounds with a gap were 0.2 to 1.1 eV too low; no alloy or metallic compound was checked, and of magnetic compounds only two oxides, whose O vacancies were 0.3 and 0.9 eV too high."}, "notes": ["Only the neutral defect was calculated, though in a crystal with a gap a charged one may cost less.", "The values leave out spin–orbit coupling.", "The remaining notes are on the crystal's structure and ground state.", "The gap in r²SCAN is typically 20 to 30% too narrow, by our tests.", "With spin–orbit coupling a gap in r²SCAN is usually too narrow, so it needn't be nearer the real one than the gap without."], "caution": "The crystal's structure or ground state is in some doubt; see the notes after the results.", "values": {"formation_energy_with_its_atom_put_in_its_element_eV": null, "element_as": null, "change_of_net_moment_muB": null}, "structure": {"cell": {"a": 12.969, "b": 8.772, "c": 11.064, "beta": 120.56}, "sites": [["Ca", "4e", 0, 0.5277, 0.25], ["Sn", "4c", 0.25, 0.25, 0], ["P", "8f", 0.005, 0.231, 0.4782], ["P", "8f", 0.184, 0.0057, 0.68], ["O", "8f", 0.0321, 0.2687, 0.9164], ["O", "8f", 0.0429, 0.3561, 0.4205], ["O", "8f", 0.1022, 0.1425, 0.1523], ["O", "8f", 0.1069, 0.1029, 0.5397], ["O", "8f", 0.2065, 0.4554, 0.8232], ["O", "8f", 0.1998, 0.0846, 0.8061]], "relaxed_in": "r²SCAN", "starting_structure": "a calculated one from the Materials Project"}, "ground_state": {"method": "r²SCAN", "program": "dft", "energy_above_hull_meV_per_atom": 56, "magnetic_order": "none"}, "notes_on_the_results": {"notes": ["Its energy isn't settled. Of the 69 atoms over 5.5 Å away, it moves 6 by more than the 0.5 Å that is allowed. The largest such move is O's 0.92 Å, so the supercell may be too small for it, or the crystal unstable. The crystal itself has a lower form, into which the defect lets it relax. With the atom put back, the supercell of 108 atoms relaxes to 6 meV per atom under the crystal, or 0.69 eV in all. There O has moved furthest, by 0.51 Å, and to within 0.1 Å the space group is C2. In a supercell of 108 atoms that repeats every 11.1 Å, the calculation gave 7.28 eV for the vacancy, against fcc Ca (space group Fm-3m). The vacancy is set against the supercell relaxed without it, which lies 0.69 eV under the undistorted crystal. A lone vacancy's energy in this crystal may be very different, so nothing here counts as a value. A learned potential (PET-OMat) finds the crystal itself ready to distort, as DFT does, so DFT started from the undistorted crystal. There was no general search for other minima, and one may be lower. Four further starting structures for DFT had a new bond between two of the vacancy's anions. One of those gave the lowest form, though those anions moved apart again. Its lead over the other forms may include the crystal's own gain.", "The remaining notes are on the crystal's structure and ground state.", "The crystal's relaxation moved far from the starting structure."]}, "run_times": {"this_property": ["The learned potential PET-OMat, relaxations of a supercell with a vacancy (107 atoms, 1 defect position): 4.5 min on 16 vCPUs (AMD EPYC).", "r²SCAN relaxation in a fixed cell, 8 runs (4 k-points): from 86 s to 4.3 min (both of those: 107 atoms, 21 steps) on 16 vCPUs (AMD EPYC), summing to 19 min.", "r²SCAN single point, 18 runs: from 10 s (36 atoms, 36 k-points) to 71 s (107 atoms, 4 k-points, spin-polarised) on 16 vCPUs (AMD EPYC), summing to 15 min.", "r²SCAN single point (36 atoms, 12 k-points): 19 s on 4 vCPUs (AMD EPYC).", "Together these used 10 vCPU-hours.", "Its runs, timed or not, include those on the perfect crystal, but not any shared ones behind its element's energy."]}}